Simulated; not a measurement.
{"material": "amorphous Ta₈₂Zr₁₂Ti₆ oxide", "family": "optical oxide films and glasses", "design": {"base": "Ta", "second": "Ti", "second_percent": 6, "third": "Zr", "third_percent": 12, "fourth": null, "fourth_percent": 0}, "nominal_atomic_percent": {"O": 70.67, "Ta": 24.05, "Ti": 1.76, "Zr": 3.52}, "method": "One cell of this glass, which learned potentials quenched from the melt and DFT then relaxed. One cell's values scatter about the glass's. Springs kept the hot anions from pairing. So fast a quench leaves more disorder than a real glass has, and the composition may really crystallise or unmix. VASP then calculated the cells in r²SCAN+rVV10 at one k-point, without spin. A cell counts as relaxed if no force is over 0.15 eV/Å. A learned potential proposes how the ions follow a strain or a field, and directions in which it slides are pinned. That can leave one cell's modulus a fifth too high. The moduli are Voigt's averages, an upper bound. Neighbours are counted within 1.32 times the cation's usual distance to its three nearest anions, and their means are over the cations. The mean bond length averages each kind of bond's median. The formation energy is from the elements' crystals and molecules, whose runs had their own cutoff and k-meshes, with no correction. The electrons' responses are plain r²SCAN's. The spectrum is of independent electrons on a finer mesh, with the empty bands raised by HSE06's shift. Tauc's line is fitted where α is 30,000 to 200,000 per cm, and no gap is given where it ends well below the cells' lowest transitions. The index is at 633 nm, from ε∞ in a finite field, with that spectrum's dispersion.", "check_against_measurements": {"summary": "Against measurements on dense films and bulk glasses of oxides and oxynitrides, this method's mean error, and its root-mean-square error in a change, were: density 1% low and 5% (45 cases); Young's modulus 18% low and 21% (29 cases); index 1% high and 3% (34 cases); dielectric constant κ 3% low and 37% (76 cases); Tauc gap 13% low and 23% (31 cases, and 1 with no value). Over amorphous materials of all sorts, they were 1% high and 2% for 50 bond lengths, and 1% high and 13% for 53 coordination numbers. No formation energy or thermal conductivity was compared.", "properties": {"density": {"bar": "met", "least_change_taken_as_resolved": "12%"}, "Young's modulus": {"bar": "missed, with an error in a change of 21% (23% among films), against a bar of 11% and 64% for predicting no change", "least_change_taken_as_resolved": "26%"}, "refractive index": {"bar": "missed, with an error in a change of 4.1% among films, against a bar of 3.5% and 19% for predicting no change", "least_change_taken_as_resolved": "7%"}, "dielectric constant κ": {"bar": "missed, with an error in a change of 37% (45% among films), against a bar of 15% and 90% for predicting no change", "least_change_taken_as_resolved": "57%"}, "Tauc gap": {"bar": "missed, with an error in a change of 23%, against a bar of 9% and 39% for predicting no change", "least_change_taken_as_resolved": "26%"}, "mean bond length": {"bar": "missed, with an error in a change of 2.7% among films, against a bar of 2% and 22% for predicting no change", "least_change_taken_as_resolved": "4%"}, "mean coordination number": {"bar": "missed, with an error in a change of 13% (15% among films), against a bar of 10% and 69% for predicting no change", "least_change_taken_as_resolved": "17%"}}}, "atoms_in_the_cell": {"O": 72, "Ta": 24, "Ti": 2, "Zr": 4}, "density_g_per_cm3": 6.75, "youngs_modulus_gpa": 80.388, "mean_coordination": 5.633, "mean_bond_length_angstrom": 1.975, "formation_energy_ev_per_atom": -3.083, "static_dielectric_constant": 18.768, "refractive_index": 2.07, "tauc_gap_ev": 4.758, "bulk_modulus_gpa": 57.057, "shear_modulus_gpa": 31.769, "electronic_dielectric_constant": 4.11, "hse06_gap_between_levels_at_gamma_ev": 4.681, "failures": [], "structure_from_the_learned_potential": {"cubic_cell_side_angstrom": 11.375, "positions_angstrom": {"O": [[9.998, 6.247, 10.026], [5.253, 0.745, 5.807], [9.337, 8.312, 8.792], [11.18, 8.789, 5.719], [10.362, 3.584, 1.351], [6.153, 4.152, 8.503], [8.206, 4.088, 6.025], [4.373, 8.886, 0.298], [3.64, 8.31, 2.944], [3.235, 4.351, 1.126], [4.466, 7.396, 8.252], [8.826, 7.906, 4.114], [1.336, 6.841, 4.357], [6.853, 9.138, 9.858], [0.824, 1.519, 9.137], [0.751, 9.438, 10.371], [0.064, 0.446, 0.167], [0.069, 3.954, 10.139], [4.393, 9.878, 8.819], [3.203, 1.916, 2.081], [11.027, 8.083, 2.978], [0.529, 6.946, 8.543], [7.903, 5.962, 8.413], [8.036, 10.835, 0.268], [1.508, 0.503, 5.915], [9.731, 10.994, 9.45], [7.122, 8.172, 1.724], [5.941, 0.637, 8.56], [3.387, 10.406, 6.103], [1.59, 2.574, 0.204], [4.161, 7.71, 5.538], [3.351, 5.145, 4.38], [3.446, 1.376, 7.913], [9.133, 6.045, 1.302], [6.008, 9.537, 6.77], [9.226, 7.134, 6.396], [2.529, 11.147, 10.16], [9.54, 8.699, 0.225], [11.319, 6.036, 6.258], [5.639, 6.595, 3.443], [7.943, 1.318, 6.635], [2.925, 7.939, 10.027], [10.106, 0.418, 5.468], [10.379, 5.445, 3.743], [10.148, 4.565, 7.988], [5.406, 4.544, 5.876], [2.2, 8.632, 7.321], [5.044, 3.642, 2.736], [5.822, 4.32, 11.336], [1.393, 3.632, 7.277], [6.564, 6.761, 6.122], [0.425, 1.723, 2.779], [1.628, 9.747, 4.244], [0.567, 5.575, 0.651], [5.256, 11.175, 10.947], [5.655, 10.419, 2.323], [8.305, 10.196, 6.852], [0.116, 10.61, 7.67], [2.67, 5.849, 6.919], [10.168, 1.877, 7.597], [4.178, 2.129, 10.662], [3.183, 2.497, 4.91], [1.389, 4.089, 3.327], [1.635, 8.058, 1.237], [2.185, 10.691, 1.382], [2.543, 5.233, 9.714], [6.302, 1.834, 1.211], [9.25, 2.641, 3.664], [6.472, 9.036, 4.333], [11.193, 3.402, 5.229], [5.963, 6.717, 10.341], [8.417, 4.239, 10.63]], "Ta": [[6.91, 5.114, 9.91], [3.297, 1.016, 6.108], [4.142, 0.577, 9.568], [10.8, 3.576, 3.175], [10.038, 4.994, 0.029], [10.579, 7.113, 4.758], [5.068, 8.387, 9.991], [1.764, 4.441, 11.249], [5.62, 8.472, 2.82], [6.592, 0.102, 6.943], [4.223, 8.87, 6.978], [4.868, 3.084, 0.885], [8.731, 9.444, 10.121], [1.442, 1.128, 1.399], [3.235, 3.501, 3.295], [0.036, 3.121, 8.38], [6.904, 5.008, 6.877], [1.755, 8.239, 3.174], [6.435, 11.366, 0.944], [0.277, 11.211, 9.801], [2.362, 6.752, 8.51], [10.077, 6.47, 8.094], [1.238, 9.914, 6.183], [2.344, 9.271, 0.045]], "Ti": [[4.853, 6.094, 4.952], [9.811, 0.009, 7.087]], "Zr": [[9.127, 7.839, 1.984], [9.423, 2.495, 5.624], [1.431, 4.879, 5.568], [7.716, 8.434, 5.811]]}}, "structure_relaxed_by_dft": {"cubic_cell_side_angstrom": 11.357, "positions_angstrom": {"O": [[9.982, 6.238, 9.998], [5.212, 0.777, 5.812], [9.348, 8.301, 8.725], [11.154, 8.772, 5.739], [10.334, 3.583, 1.351], [6.15, 4.164, 8.454], [8.225, 4.12, 5.98], [4.408, 8.794, 0.374], [3.61, 8.29, 2.957], [3.222, 4.324, 1.152], [4.478, 7.396, 8.248], [8.822, 7.946, 4.093], [1.32, 6.842, 4.372], [6.854, 9.13, 9.785], [0.834, 1.522, 9.153], [0.75, 9.391, 10.39], [0.055, 0.409, 0.199], [0.079, 3.956, 10.134], [4.38, 9.88, 8.809], [3.197, 1.886, 2.111], [11.01, 8.107, 2.975], [0.543, 6.92, 8.544], [7.906, 5.961, 8.385], [8.018, 10.761, 0.243], [1.477, 0.521, 5.931], [9.734, 10.981, 9.438], [7.109, 8.181, 1.672], [5.947, 0.643, 8.569], [3.358, 10.412, 6.108], [1.588, 2.549, 0.235], [4.136, 7.705, 5.528], [3.339, 5.161, 4.348], [3.422, 1.38, 7.926], [9.121, 6.075, 1.305], [5.978, 9.557, 6.722], [9.183, 7.088, 6.346], [2.5, 11.113, 10.164], [9.56, 8.661, 0.173], [11.297, 6.027, 6.264], [5.623, 6.581, 3.387], [7.908, 1.351, 6.597], [2.959, 7.949, 10.018], [10.099, 0.385, 5.466], [10.357, 5.444, 3.745], [10.144, 4.543, 7.973], [5.409, 4.556, 5.825], [2.203, 8.618, 7.33], [5.047, 3.633, 2.732], [5.792, 4.289, 11.268], [1.412, 3.617, 7.276], [6.544, 6.781, 6.097], [0.415, 1.716, 2.795], [1.614, 9.757, 4.243], [0.576, 5.565, 0.664], [5.225, 11.096, 10.952], [5.632, 10.423, 2.341], [8.278, 10.205, 6.852], [0.141, 10.586, 7.695], [2.665, 5.849, 6.911], [10.167, 1.858, 7.574], [4.167, 2.082, 10.665], [3.12, 2.553, 4.922], [1.374, 4.111, 3.315], [1.655, 7.971, 1.23], [2.167, 10.622, 1.432], [2.575, 5.234, 9.718], [6.295, 1.819, 1.194], [9.239, 2.619, 3.669], [6.436, 8.989, 4.29], [11.184, 3.397, 5.224], [5.98, 6.714, 10.34], [8.413, 4.228, 10.618]], "Ta": [[6.913, 5.101, 9.885], [3.267, 1.056, 6.104], [4.138, 0.537, 9.541], [10.787, 3.571, 3.174], [10.025, 5.01, 0.044], [10.553, 7.104, 4.756], [5.081, 8.367, 9.998], [1.755, 4.421, 11.229], [5.575, 8.464, 2.748], [6.571, 0.12, 6.929], [4.205, 8.865, 6.966], [4.862, 3.061, 0.875], [8.731, 9.438, 10.078], [1.44, 1.1, 1.426], [3.229, 3.518, 3.266], [0.043, 3.112, 8.374], [6.907, 5.026, 6.84], [1.716, 8.234, 3.171], [6.433, 11.329, 0.946], [0.319, 11.177, 9.805], [2.38, 6.743, 8.511], [10.068, 6.473, 8.06], [1.24, 9.906, 6.176], [2.345, 9.223, 0.076]], "Ti": [[4.847, 6.104, 4.909], [9.821, 11.346, 7.095]], "Zr": [[9.105, 7.887, 1.964], [9.402, 2.49, 5.629], [1.438, 4.861, 5.563], [7.694, 8.449, 5.773]]}}, "run_times": ["melt and quench on the learned potential PET-MAD-S 1.6 (with VASP's single points, to correct its pressure), 6 runs (99 to 102 atoms): 5,845 to 11,204 s each on 4 vCPUs (AMD EPYC, Intel Xeon).", "r²SCAN+rVV10 relaxation in VASP, 6 runs (99 to 102 atoms): 646 to 1,831 s each on 16 vCPUs (AMD EPYC).", "r²SCAN response to a field in VASP, 4 runs (99 to 102 atoms): 1,673 to 3,902 s each on 16 vCPUs (AMD EPYC, Intel Xeon).", "r²SCAN+rVV10 force constants in VASP, 4 runs (99 to 102 atoms): 737 to 1,228 s each on 16 vCPUs (AMD EPYC, Intel Xeon).", "r²SCAN+rVV10 elastic constants in VASP, 6 runs (99 to 102 atoms): 1,266 to 1,520 s each on 16 vCPUs (AMD EPYC, Intel Xeon).", "HSE06 levels in VASP, 4 runs (99 to 102 atoms): 337 to 369 s each on 16 vCPUs (AMD EPYC, Intel Xeon).", "r²SCAN optical spectrum in VASP, 4 runs (99 to 102 atoms): 580 to 1,380 s each on 16 vCPUs (AMD EPYC, Intel Xeon).", "r²SCAN response to a field in VASP (again, by damped steps, as the Born charges had missed their sum rule) (102 atoms): 5,883 s on 16 vCPUs (AMD EPYC)."]}